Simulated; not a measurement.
{"formula": "U2VS6", "space_group": "P2_1/c", "property": "magnetic ground state among collinear orders", "method": {"name": "r²SCAN", "program": "dft", "known_error": "On compounds of Ce, Yb and the actinides in our tests, it told rightly whether a magnet has a net moment or is an antiferromagnet in 29 of 41, and gave moments to 30 of 43 that have no magnetic order. Its competing phases and elements may have used any of our builds. Put on one zero, their energies agreed within 0.13 meV per atom in nine of ten, but about one magnetic run in fifty ended in another state."}, "notes": ["The moments are spins alone, and a site's is that within a sphere whose radius is about 0.4 of its atom's shortest bond.", "A label such as S1 counts that element's sites, in the structure's order.", "The values with spin–orbit coupling rest on a further run, with no atom moved and the spins started along c. All the others leave it out. A small change in an actinide's spin doesn't show that the coupling matters little.", "The polarisation is averaged over about 0.1 eV.", "Moments that are too large can reverse the polarisation's sign, as they do in iron.", "A partly filled 5f shell has several states in r²SCAN, and a calculation can end in one that is up to 0.1 eV per atom above the lowest, with another gap and another ranking of the magnetic orders.", "The moments on uranium are the spins alone, without the orbital moment, which opposes the spin and is usually as large or larger. The real moments on uranium, and their order, may be quite different, or they may vanish.", "Without a U, r²SCAN can turn an insulating sulfide or selenide with moments into a metal, as r²SCAN did GaV₄S₈ in our tests, though most such metals had no gap in HSE06 either.", "r²SCAN can give a metal moments that are too large, or that the real one lacks, and can choose the wrong order."], "caution": "Some of these results are doubtful; see the notes after them.", "values": {"magnetic_order": "ferromagnetic", "kind_of_order_is_decided_in_this_method": true, "net_moment_μB_per_formula_unit": 5.0, "magnetisation_T": 0.32, "site_moments_μB": {"U": 1.77, "V": 1.36, "S1": -0.1, "S2": -0.11, "S3": -0.07}, "spin_polarisation_at_fermi_level_percent": 100, "with_spin_orbit": {"sizes_of_spin_moments_μB": {"U": 1.61, "V": 1.39}, "net_spin_moment_μB_per_formula_unit": 4.76}, "without_it_on_the_same_k_points": {"sizes_of_spin_moments_μB": {"U": 1.78, "V": 1.36}, "net_spin_moment_μB_per_formula_unit": 5.0}, "list_of_orders": [{"order": "parallel spins", "energy_meV_per_magnetic_atom": 0}, {"order": "spins opposed in none of the U–V pairs at 3.49 Å, none at 3.60 Å, all at 4.00 Å, none at 4.88 Å, all of the U–U pairs at 5.04 Å and all at 5.55 Å", "energy_meV_per_magnetic_atom": 14.8}, {"order": "spins opposed in none of the U–V pairs at 3.49 Å, all at 3.60 Å, none at 4.00 Å, none at 4.88 Å, none of the U–U pairs at 5.04 Å and none at 5.55 Å", "energy_meV_per_magnetic_atom": 32}, {"order": "spins opposed in none of the U–V pairs at 3.49 Å, all at 3.60 Å, all at 4.00 Å, none at 4.88 Å, all of the U–U pairs at 5.04 Å and all at 5.55 Å", "energy_meV_per_magnetic_atom": 46}, {"order": "U opposed to V (spins opposed in all of the U–V pairs at 3.49 Å, all at 3.60 Å, all at 4.00 Å, all at 4.88 Å, none of the U–U pairs at 5.04 Å and none at 5.55 Å)", "energy_meV_per_magnetic_atom": 73}]}, "structure": {"cell": {"a": 6.067, "b": 6.977, "c": 10.497, "beta": 123.98}, "sites": [["U", "4e", 0.306, 0.1197, 0.7565], ["V", "2a", 0, 0, 0], ["S", "4e", 0.1178, 0.0359, 0.2548], ["S", "4e", 0.2124, 0.6931, 0.0608], ["S", "4e", 0.3906, 0.1743, 0.0594]], "relaxed_in": "r²SCAN", "starting_structure": "a calculated one from the Alexandria database"}, "ground_state": {"method": "r²SCAN", "program": "dft", "energy_above_hull_meV_per_atom": 48}, "notes_on_the_results": {"notes": ["By their coarse meshes of k-points, the list's energies can be several meV off.", "The pairs that S bridges at over 140° are U–S–U at 5.55 Å (151°) and 5.66 Å (150°).", "This is the lowest state found from 11 collinear starts. The list's distances and energies, per U or V atom, are from rougher runs with fewer k-points, on the structure relaxed from parallel spins. With the two compared states relaxed and with the full k-points, the best other state (spins opposed in none of the U–V pairs at 3.49 Å, half at 3.60 Å, half at 4.00 Å, all at 4.88 Å, half of U–U at 5.04 Å and half at 5.55 Å) lies 12.3 meV per U or V atom higher. The list leaves out further states, from +32 up.", "The best other state, which lay at +32 meV per U or V atom in the rougher runs, has relaxed into a structure that differs from the ground state's by shifts of up to 0.11 Å. A start with parallel spins that is relaxed from there reaches no clearly lower form.", "The minority spin has a gap of 0.87 eV, with the Fermi level within 0.05 eV of its lower edge. r²SCAN puts the filled 5f levels of uranium too high and the empty ones too low, which can close a gap, and then makes its magnetic order and spin polarisation unreliable.", "Spin–orbit coupling takes the ground state's density of states at the Fermi level from 0.48 to 0.61 per eV per atom."]}}